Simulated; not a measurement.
{"formula": "KPbIF2", "space_group": "Cmcm", "property": "relaxed structure and formation energy", "method": {"name": "r²SCAN", "program": "dft", "known_error": "On oxides and halides in our tests, it missed measured formation enthalpies by 0.07 eV per atom and volumes by 1% on average. Its competing phases and elements may have used any of our builds. Put on one zero, their energies agreed within 0.13 meV per atom in nine of ten, but about one magnetic run in fifty ended in another state."}, "notes": ["A learned potential took the relaxation's first steps, and DFT finished it. No distortion of lower symmetry was looked for, except any that an order of spins or orbitals brings, so the crystal may be unstable against one.", "The values with spin–orbit coupling rest on a further run, with no atom moved. All the others leave it out. In our tests on four compounds of Pb, formation energies lay 0.12 eV per atom below measured enthalpies on average without the coupling, and 0.03 below with it.", "The hull is built from a list of measured and predicted phases of these elements, in the same method. Most of those were relaxed by a learned potential and then loosely by DFT, which in a few left the potential's cell as it was.", "Without spin–orbit coupling, which lowers free atoms of Tl, Pb, Bi and Po, the cohesive energy is too high.", "The formation energy is relative to bcc K, fcc Pb, solid I₂ and F₂ molecules.", "Our list of phases has no other structure of this formula, so none was compared.", "Without spin–orbit coupling, the gap in r²SCAN of a halide of Tl or Pb is typically about 10% too narrow.", "With spin–orbit coupling a gap in r²SCAN is usually too narrow, so it needn't be nearer the real one than the gap without."], "values": {"formation_energy_eV_per_atom": -2.25, "energy_above_hull_meV_per_atom": 0, "cohesive_energy_eV_per_atom": 3.59, "band_gap_eV": 3.65, "gap_is_direct": false, "least_direct_gap_eV": 3.85, "density_g_per_cm3": 5.47, "volume_Å3_per_atom": 24.95, "magnetic_order": "none", "formation_energy_with_spin_orbit_eV_per_atom": -2.177, "band_gap_with_spin_orbit_eV": 3.11, "least_direct_gap_with_spin_orbit_eV": 3.15, "dimensions_of_bonding": 3, "is_polar": false, "nearest_neighbours_Å": {"Pb–F": 2.38, "K–F": 2.65, "K–I": 3.57}, "neighbours": {"K": "4 F at 2.65 Å and 4 I (2 at 3.57 and 2 at 3.79 Å) [KF₄I₄ square antiprism]", "Pb": "4 F at 2.38 Å and 4 I at 3.70 Å", "I": "4 K (2 at 3.57 and 2 at 3.79 Å) and 4 Pb at 3.70 Å", "F": "2 Pb at 2.38 Å (111° apart) and 2 K at 2.65 Å"}, "shortest_distances_of_other_pairs_Å": {"Pb–Pb": 3.92, "K–K": 3.95}, "lowest_mixture_of_other_formulas": [{"formula": "PbF2", "space_group": "Fm-3m", "share_of_atoms": 0.6, "formation_energy_eV_per_atom": -2.557, "structure_is_from": "the Materials Project"}, {"formula": "KI", "space_group": "Fm-3m", "share_of_atoms": 0.4, "formation_energy_eV_per_atom": -1.71, "structure_is_from": "the Materials Project"}], "energy_above_that_mixture_meV_per_atom": -32}, "structure": {"cell": {"a": 6.23, "b": 13.409, "c": 5.973}, "sites": [["K", "4c", 0, 0.0965, 0.25], ["Pb", "4c", 0, 0.4055, 0.25], ["I", "4c", 0, 0.7571, 0.25], ["F", "8e", 0.2827, 0, 0]], "relaxed_in": "r²SCAN", "before_relaxation": {"source": "a calculated one from the Open Quantum Materials Database", "space_group": "Cmcm", "cell": {"a": 5.996, "b": 12.902, "c": 5.904}, "sites": [["K", "4c", 0, 0.1037, 0.25], ["Pb", "4c", 0, 0.3999, 0.25], ["I", "4c", 0, 0.7538, 0.25], ["F", "8e", 0.2732, 0, 0]]}}, "notes_on_the_results": {"notes": ["Through its 4 I and 4 F, Pb shares edges with 6 Pb, and corners with 4 Pb. That count leaves out K.", "The relaxed crystal is itself among the listed phases, one from OQMD.", "No moments survive from a start with parallel spins.", "The band gap is indirect, from the zone-boundary point k = (0.5, 0.5, 0.5) to the zone-boundary point k = (0, 1, 0). The least direct gap lies at the zone-boundary point k = (0, 1, 0). Here k is in the reciprocal axes of the conventional cell."]}, "run_times": {"relaxation_and_ground_state": ["The learned potential PET-MAD, first guess at the structure, which DFT may not use (10 atoms): 12 s on 4 vCPUs (AMD EPYC).", "r²SCAN single point, 3 runs (10 atoms): from 8 s (36 k-points) to 18 s (160 k-points) on 4 vCPUs (Intel Xeon), summing to 44 s.", "r²SCAN relaxation (10 atoms, 36 k-points, 5 steps): 15 s on 4 vCPUs (Intel Xeon).", "r²SCAN single point with band energies, 5 runs (10 atoms, 36 k-points): from 9 s (bands at 10 k-points) to 26 s (bands at 64 k-points) on 4 vCPUs (Intel Xeon), summing to 65 s.", "r²SCAN+SOC single point with band energies, 2 runs (10 atoms, 36 k-points): 10 s (bands at 13 k-points) and 13 s (with a search for the band edges over many further k-points) on 16 vCPUs (Intel Xeon).", "Together these used 15 vCPU-minutes."]}}